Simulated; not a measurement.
{"formula": "In3I2Cl", "space_group": "I4/mmm", "property": "orbital make-up of the electronic states", "method": {"name": "r²SCAN+rVV10, with Löwdin's projections of the states", "program": "our DFT code", "known_error": "In our tests on 61 crystals, our DFT code and VASP agreed within 0.05 eV on a centre and 1 point on a share nine times in ten, but another choice of orbitals often changes a share by 10 to 60% of itself, and typically moves a centre by 0.1 eV, or by 0.3 for an early metal's d and 0.7 for a metal's p."}, "notes": ["Our DFT code projects the states on free atoms' orbitals, made orthogonal by Löwdin's method, and our own script averages over energy, so counts and shares are approximate.", "A shell's centre is the mean energy of the middle 80% of its filled states, over all its element's atoms, and its marks are the means around their 10% and 90% points. Its count includes its share of the bonds, so a formally empty shell has one too.", "Energies are from the valence-band top, and states are counted down to −17 eV. A shell may have gaps between its marks, so its centre is a mean and needn't be a level. Weight in a distant band can pull a mark far out, and the centre too.", "The shares of the highest filled and the lowest empty state are means over any states that are degenerate with them. Those within 0.3 eV can differ, since a flatter band nearby can outweigh that state.", "The rest of the states lies in shells that aren't named, such as most elements' outer s, or in no orbital, as between the atoms.", "These states are calculated without spin–orbit coupling, which would split I 5p and In 5p."], "caution": "The crystal's structure or ground state is in some doubt; see the notes after the results.", "structure": {"cell": {"a": 4.755, "c": 20.009}, "sites": [["In", "2a", 0, 0, 0], ["In", "4e", 0, 0, 0.3445], ["I", "4e", 0, 0, 0.1726], ["Cl", "2b", 0, 0, 0.5]], "relaxed_in": "r²SCAN+rVV10", "starting_structure": "a calculated one from the Alexandria database"}, "values": {"filled_shells": {"In 5s": {"electrons_per_atom": 1.9, "centre_eV": -3.6, "lower_mark_eV": -5.6, "upper_mark_eV": -0.9}, "In 5p": {"electrons_per_atom": 0.9, "centre_eV": null, "lower_mark_eV": null, "upper_mark_eV": -1.8}, "I 5p": {"electrons_per_atom": 5.2, "centre_eV": -3.11, "lower_mark_eV": -5.1, "upper_mark_eV": -1.3}, "Cl 3p": {"electrons_per_atom": 5.4, "centre_eV": -3.8, "lower_mark_eV": -5.3, "upper_mark_eV": -2.5}}, "shares_within_0.3_eV_of_the_valence_band_top_percent": {"In 5s": 47, "I 5p": 39, "Cl 3p": 7, "In 5p": 5, "the rest": 2}, "shares_within_0.3_eV_of_the_conduction_band_bottom_percent": {"In 5p": 82, "In 5s": 3, "Cl 3p": 2, "I 5p": 1, "the rest": 12}, "shares_of_the_highest_filled_state_percent": {"In 5s": 49, "I 5p": 41, "Cl 3p": 8, "In 5p": 1, "the rest": 1}, "shares_of_the_lowest_empty_state_percent": {"In 5p": 83, "In 5s": 4, "I 5p": 1, "the rest": 13}}, "ground_state": {"method": "r²SCAN+rVV10", "program": "our DFT code", "energy_above_hull_meV_per_atom": 97, "magnetic_order": "none"}, "notes_on_the_results": {"notes": ["Part of In 5p lies far down, among the s bands, which pull its lower mark down to −13.7 eV, and can pull its centre too, which comes out at −4.77 eV, so neither is given as a value.", "The remaining notes are on the crystal's structure and ground state.", "At its size, the gap in r²SCAN+rVV10 is typically 20 to 40% too narrow, by our tests, and can be under half the real one."]}, "run_times": {"this_property": ["Our DFT code, r²SCAN+rVV10 single point with density of states (6 atoms, 6×6×6 k-mesh, 12×12×12 k-mesh for the density of states): 17 s on 16 vCPUs (Intel Xeon)."]}}